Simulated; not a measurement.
{"formula": "C4H8N10O4", "space_group": "P2_1/c", "property": "Bader charges", "method": {"name": "r²SCAN+rVV10, with Bader's analysis of the density", "program": "our DFT code", "known_error": "In our tests on over 100 crystals, our DFT code's and VASP's mean charges of an element differed by 0.01 e in the median, and by about 0.3 e at most, in perchlorates, where our DFT code's match a calculation with all the electrons."}, "notes": ["Sites are numbered by element in the order of the structure's list, and are given only where an element's atoms differ by 0.05 e or more.", "A Bader charge is not an oxidation state: in a salt it's usually smaller, and in an alloy it also counts how the atoms share the space.", "Our own script averages the atoms' charges, and gives any maximum of the density on a bond between two like atoms of a non-metal or metalloid to those atoms.", "The remaining notes are on the crystal's structure and ground state.", "In a crystal of molecules, the gap in r²SCAN+rVV10 was typically 35 to 45% narrower than by G₀W₀ in our tests."], "values": {"mean_charges_e": {"C": 1.74, "H": 0.55, "O": -1.27, "N": -0.63}, "charges_of_unlike_sites_e": {"H1": 0.52, "H2": 0.6, "H3": 0.59, "H4": 0.5, "N1": -0.87, "N2": -1.3, "N3": -0.08, "N4": -0.87, "N5": -0.03}, "mean_basin_volumes_Å3": {"C": 4.5, "H": 2.2, "O": 15.6, "N": 13.4}}, "structure": {"cell": {"a": 3.453, "b": 11.501, "c": 12.351, "beta": 99.81}, "sites": [["C", "4e", 0.0523, 0.0608, 0.4795], ["C", "4e", 0.4046, 0.7282, 0.7653], ["H", "4e", 0.2965, 0.7228, 0.4125], ["H", "4e", 0.2523, 0.5591, 0.8289], ["H", "4e", 0.3659, 0.1756, 0.3623], ["H", "4e", 0.4629, 0.6115, 0.3354], ["O", "4e", 0.0021, 0.1476, 0.5341], ["O", "4e", 0.1876, 0.0604, 0.3895], ["N", "4e", 0.3329, 0.6136, 0.7673], ["N", "4e", 0.3545, 0.6932, 0.3396], ["N", "4e", 0.4083, 0.5647, 0.6736], ["N", "4e", 0.4793, 0.2542, 0.3318], ["N", "4e", 0.4801, 0.1438, 0.8861]], "relaxed_in": "r²SCAN+rVV10", "starting_structure": "a measured one from the Crystallography Open Database"}, "ground_state": {"method": "r²SCAN+rVV10", "program": "our DFT code", "energy_above_hull_meV_per_atom": 210, "magnetic_order": "none"}, "notes_on_the_results": {"notes": ["The basins leave out 4% of the cell, where the density is under 0.001 electrons per bohr³.", "The remaining notes are on the crystal's structure and ground state.", "Its volume ends 8% smaller than in the measured structure from which it began. The calculation leaves out thermal and zero-point expansion."]}, "run_times": {"this_property": ["Our DFT code, r²SCAN+rVV10 single point with Bader charges (52 atoms, 90 k-points): 35 s on 16 vCPUs (Intel Xeon)."]}}